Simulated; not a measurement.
{"material": "amorphous SiO₂/largely crystalline HfO₂ with an oxide layer of 75% Ti and 25% Li", "family": "dipole layers between amorphous silica and largely crystalline hafnia", "design": {"dopant": "Li", "codopant": "Ti", "share": 75}, "added_cations_1e14_per_cm2": {"Li": 1.81, "Ti": 5.44}, "method": "Learned potentials made this structure. NEP89 quenched the two films, and PET-MAD relaxed them, and then, with every mass set to 25 u, melted the middle of the stack at 5000 K, held it at 3200 K for 4.5 ps, cooled it to 1400 K in 9 ps and then to 100 K, and relaxed it. r²SCAN at 500 eV (PAW, Γ point, dipole correction) then relaxed it for up to 12 steps, towards 0.12 eV/Å. Atoms tagged 0 stayed where the potentials put them, and those tagged 2 moved as one body. The undoped stacks' and crystalline oxides' values were calculated beforehand in the DFT code, with the same PAW files. A threshold shift is the vacuum step of a blank, which is the same stack with a layer of HfO₂, less this stack's.", "check_against_measurements": "This method missed its check: for six elements, differences between mean shifts were 0.32 V off, where 0.25 was allowed and predicting no change gives 0.44. That supports a large change's direction, and not its size. The other quantities are unchecked. No measured shift was compared for Li. Measured with Ti alone, in other stacks: about +0.25 V for 1 nm of its oxide (Maeng et al., Applied Physics Letters 96, 082905, 2010).", "limits": "There is no silicon channel, gate metal or fixed charge, and the layer was put at the interface by hand. The potentials have no explicit long-range electrostatics. PET-MAD's energies favour large dipoles more than r²SCAN's do, so it probably exaggerates differences between layers. The slab's free faces can set its gap. The melt's height is fixed by an assumed volume for each oxide, which the added thickness mostly repeats.", "note": "This is one small glass. Its step scatters from glass to glass by 0.6 to 1.2 V, depending on the layer, so only the mean of many is a prediction. A state's shares are as the DFT code divides it among the atoms, and another division would give other shares.", "zero_of_the_shifts": "The blank only adds HfO₂ to HfO₂, which should shift nothing, yet its vacuum step lies 0.26 ± 0.05 V from that of the stack with no layer, for an unknown cause. So the zero of these shifts is unsure by about that much, and those from the blank were mostly more negative than the measured ones.", "threshold_shift_of_all_cells_V": {"mean": -0.454, "standard_error": 0.077, "cells": 128, "mean_from_the_stack_with_no_layer": -0.189}, "r2SCAN": {"vacuum_step_hafnia_less_silica_eV": 0.494, "slab_gap_eV": 2.787, "highest_filled_state_shares": {"O": 0.95, "Si": 0.0, "Hf": 0.05, "Ti": 0.0, "Li": 0.0}, "lowest_empty_state_shares": {"O": 0.17, "Si": 0.01, "Hf": 0.01, "Ti": 0.81, "Li": 0.0}, "threshold_shift_V": -1.833, "largest_force_left_eV_per_angstrom": 0.104, "dopants": {"Li": {"effective_coordination_number": 3.2, "oxygen_bond_angstrom": 2.096, "share_of_its_oxygens_on_Si": 0.71, "share_of_its_oxygens_on_Hf": 0.14}, "Ti": {"effective_coordination_number": 3.86, "oxygen_bond_angstrom": 1.858, "share_of_its_oxygens_on_Si": 0.26, "share_of_its_oxygens_on_Hf": 0.78}}, "Si_O_Si_bridges": 42, "oxygens_on_one_Si": 12, "O_O_bonds": 0}, "structure_from_the_learned_potentials": {"cell_angstrom": [10.5, 10.5, 29.0], "elements": "O Si O O O O Si O O O Si O O O Si O O Si O Si O Si O O O Si O Si Si O Si Si O O O O Si O O O O O Si O O O O O Si Si Si Si O O O O O O O O Si O O Si Si Si O O Si O Si O Hf O O O Hf Hf Hf O O O Hf Hf O O O Hf Hf O O Hf O O O O Hf O O Hf Hf Hf O O O O O O Hf O Hf O O O O O Hf O Hf Hf O Hf O Hf O O O O O O Hf O Hf O O O O O Hf Hf O O O O O Ti Ti O O O O Li O O O Ti Ti Ti Li O O O Ti O O", "tags": "101011110110010110111010100010111101110000100001001010100100000101101100222222211122122112121111122112221122211121212121212121212211221212111211111111111111111111111", "positions_angstrom": [[9.002, 1.18, 15.061], [9.276, 6.598, 8.947], [0.706, 9.47, 11.818], [2.996, 5.014, 5.23], [7.162, 1.094, 11.354], [7.728, 7.432, 12.783], [10.433, 5.316, 13.6], [9.51, 0.839, 12.501], [1.563, 6.036, 6.961], [8.409, 6.4, 10.352], [10.23, 0.099, 11.245], [9.256, 2.443, 7.515], [2.486, 1.594, 8.955], [4.651, 4.004, 17.843], [8.118, 1.306, 7.404], [0.223, 9.689, 16.898], [3.877, 4.561, 12.283], [5.619, 5.34, 8.501], [4.628, 0.742, 11.026], [4.736, 9.846, 10.246], [5.68, 1.879, 13.309], [3.418, 9.474, 7.484], [5.56, 3.112, 10.948], [8.483, 7.932, 8.429], [2.919, 7.501, 13.092], [4.455, 5.193, 5.933], [5.246, 6.572, 5.571], [1.819, 4.564, 6.298], [4.037, 8.608, 12.795], [4.248, 5.209, 7.591], [2.886, 0.826, 14.1], [1.348, 2.432, 9.771], [7.17, 5.071, 17.778], [2.768, 2.279, 13.326], [0.328, 7.123, 8.894], [6.613, 5.235, 12.091], [8.918, 0.139, 13.824], [1.995, 3.276, 10.987], [0.644, 3.569, 8.802], [4.739, 2.2, 7.647], [10.146, 8.079, 6.52], [4.772, 8.794, 6.908], [8.027, 6.054, 11.985], [6.522, 4.073, 7.982], [7.016, 1.912, 6.37], [3.622, 9.763, 9.087], [6.17, 6.789, 8.029], [6.327, 9.619, 9.769], [5.922, 2.996, 6.891], [5.887, 7.631, 6.656], [7.521, 0.256, 10.054], [8.675, 8.676, 7.003], [0.353, 1.301, 10.335], [8.685, 10.321, 7.052], [8.962, 10.059, 10.273], [0.257, 4.085, 6.195], [2.465, 3.141, 6.819], [9.26, 5.116, 12.46], [2.119, 8.528, 7.337], [7.323, 1.287, 8.818], [10.026, 3.853, 7.648], [3.101, 0.407, 6.751], [5.366, 3.873, 5.631], [5.276, 4.614, 11.427], [0.922, 7.451, 7.4], [5.731, 1.723, 11.736], [6.672, 5.237, 15.363], [9.201, 5.213, 8.048], [2.503, 3.647, 12.468], [5.19, 5.48, 10.032], [3.167, 1.871, 7.499], [7.318, 8.254, 6.166], [9.72, 2.471, 22.24], [8.365, 9.475, 23.701], [3.114, 5.97, 23.71], [8.364, 5.97, 23.702], [9.732, 5.97, 22.233], [7.063, 4.218, 23.34], [9.732, 9.472, 22.232], [4.201, 2.448, 19.978], [4.209, 5.975, 20.239], [3.398, 9.131, 18.021], [1.818, 7.72, 23.34], [7.069, 7.721, 23.332], [1.518, 0.984, 19.096], [8.306, 0.735, 21.75], [5.915, 2.473, 23.768], [8.251, 0.752, 19.571], [3.263, 7.674, 19.452], [3.056, 4.213, 21.759], [0.306, 6.865, 13.544], [1.81, 0.723, 23.348], [1.503, 3.886, 19.214], [1.418, 0.314, 14.596], [5.471, 7.681, 18.975], [9.752, 5.729, 20.116], [1.081, 8.632, 13.728], [0.662, 2.471, 23.77], [5.585, 4.218, 21.956], [0.28, 2.404, 18.478], [8.197, 4.381, 19.538], [4.48, 5.971, 22.238], [0.336, 4.218, 21.957], [5.924, 5.976, 23.76], [7.974, 7.472, 15.595], [6.232, 9.64, 15.912], [3.069, 7.723, 21.756], [5.584, 0.725, 21.956], [4.468, 2.472, 22.247], [9.476, 2.558, 20.102], [10.088, 8.61, 18.394], [7.342, 10.176, 13.746], [5.926, 9.469, 23.762], [0.918, 2.233, 16.539], [5.595, 7.722, 21.944], [8.24, 7.764, 18.637], [7.063, 0.724, 23.339], [4.727, 0.839, 17.996], [4.48, 9.472, 22.24], [6.003, 0.96, 15.067], [3.106, 2.474, 23.728], [5.391, 9.252, 17.72], [8.307, 4.212, 21.751], [3.428, 4.342, 19.501], [0.673, 5.974, 23.764], [6.808, 10.038, 19.028], [3.114, 9.474, 23.712], [9.318, 1.094, 17.887], [0.336, 0.725, 21.957], [3.055, 0.734, 21.761], [8.588, 5.666, 16.399], [9.658, 4.289, 17.936], [1.811, 4.218, 23.346], [8.356, 2.473, 23.719], [7.029, 2.57, 19.296], [0.347, 7.722, 21.947], [1.14, 7.726, 19.301], [8.32, 7.723, 21.746], [3.341, 0.601, 19.511], [0.618, 5.726, 18.656], [9.55, 9.709, 20.04], [0.672, 9.468, 23.763], [4.132, 9.448, 20.27], [3.726, 5.321, 15.462], [5.163, 8.151, 13.897], [7.094, 8.32, 14.366], [3.655, 7.1, 15.081], [5.009, 7.268, 16.444], [2.65, 5.948, 18.349], [6.412, 2.262, 16.473], [4.574, 8.608, 11.275], [6.964, 7.793, 9.727], [2.204, 8.002, 15.43], [10.158, 6.774, 17.248], [9.726, 9.307, 14.228], [7.067, 7.55, 19.946], [5.472, 5.429, 16.577], [0.054, 0.731, 16.017], [2.191, 3.994, 15.419], [9.824, 4.867, 15.021], [3.316, 10.046, 13.129], [4.019, 0.939, 15.225], [5.648, 2.439, 18.089], [7.0, 5.842, 20.254], [1.335, 4.427, 13.323]]}, "structure_after_r2SCAN": {"cell_angstrom": [10.5, 10.5, 29.0], "elements": "O Si O O O O Si O O O Si O O O Si O O Si O Si O Si O O O Si O Si Si O Si Si O O O O Si O O O O O Si O O O O O Si Si Si Si O O O O O O O O Si O O Si Si Si O O Si O Si O Hf O O O Hf Hf Hf O O O Hf Hf O O O Hf Hf O O Hf O O O O Hf O O Hf Hf Hf O O O O O O Hf O Hf O O O O O Hf O Hf Hf O Hf O Hf O O O O O O Hf O Hf O O O O O Hf Hf O O O O O Ti Ti O O O O Li O O O Ti Ti Ti Li O O O Ti O O", "tags": "101011110110010110111010100010111101110000100001001010100100000101101100222222211122122112121111122112221122211121212121212121212211221212111211111111111111111111111", "positions_angstrom": [[8.947, 1.27, 14.999], [9.276, 6.598, 8.947], [0.738, 9.528, 11.794], [2.996, 5.014, 5.23], [7.164, 1.107, 11.334], [7.699, 7.478, 12.757], [10.46, 5.401, 13.553], [9.502, 0.887, 12.459], [1.563, 6.036, 6.961], [8.403, 6.416, 10.343], [10.238, 0.13, 11.229], [9.256, 2.443, 7.515], [2.486, 1.594, 8.955], [4.666, 4.206, 17.776], [8.118, 1.306, 7.404], [0.214, 9.894, 16.826], [3.899, 4.591, 12.252], [5.619, 5.34, 8.501], [4.641, 0.781, 10.983], [4.743, 9.867, 10.239], [5.69, 1.989, 13.243], [3.418, 9.474, 7.484], [5.58, 3.151, 10.866], [8.483, 7.932, 8.429], [2.882, 7.573, 13.061], [4.455, 5.193, 5.933], [5.246, 6.572, 5.571], [1.819, 4.564, 6.298], [4.006, 8.669, 12.79], [4.248, 5.209, 7.591], [2.891, 0.903, 14.092], [1.36, 2.446, 9.774], [7.162, 5.316, 17.684], [2.77, 2.35, 13.308], [0.328, 7.123, 8.894], [6.629, 5.241, 12.08], [8.904, 0.196, 13.786], [2.028, 3.307, 10.957], [0.644, 3.569, 8.802], [4.739, 2.2, 7.647], [10.146, 8.079, 6.52], [4.772, 8.794, 6.908], [8.024, 6.094, 11.994], [6.522, 4.073, 7.982], [7.016, 1.912, 6.37], [3.622, 9.763, 9.087], [6.17, 6.789, 8.029], [6.332, 9.62, 9.754], [5.922, 2.996, 6.891], [5.887, 7.631, 6.656], [7.527, 0.253, 10.052], [8.675, 8.676, 7.003], [0.34, 1.333, 10.308], [8.685, 10.321, 7.052], [8.973, 10.067, 10.254], [0.257, 4.085, 6.195], [2.465, 3.141, 6.819], [9.272, 5.166, 12.436], [2.119, 8.528, 7.337], [7.323, 1.287, 8.818], [10.026, 3.853, 7.648], [3.101, 0.407, 6.751], [5.366, 3.873, 5.631], [5.296, 4.634, 11.412], [0.922, 7.451, 7.4], [5.743, 1.773, 11.68], [6.777, 5.399, 15.224], [9.201, 5.213, 8.048], [2.512, 3.705, 12.444], [5.202, 5.515, 10.025], [3.167, 1.871, 7.499], [7.318, 8.254, 6.166], [9.716, 2.771, 22.148], [8.361, 9.775, 23.608], [3.11, 6.271, 23.618], [8.361, 6.27, 23.61], [9.729, 6.27, 22.141], [7.06, 4.518, 23.247], [9.729, 9.772, 22.14], [4.212, 2.743, 19.929], [4.231, 6.262, 20.136], [3.403, 9.288, 17.865], [1.814, 8.02, 23.248], [7.066, 8.021, 23.24], [1.491, 1.27, 19.022], [8.302, 1.035, 21.658], [5.911, 2.773, 23.676], [8.292, 1.062, 19.487], [3.255, 7.942, 19.344], [3.053, 4.513, 21.667], [0.297, 6.954, 13.468], [1.806, 1.023, 23.255], [1.53, 4.164, 19.097], [1.425, 0.418, 14.594], [5.497, 8.01, 18.929], [9.759, 6.012, 20.012], [1.081, 8.71, 13.749], [0.659, 2.771, 23.678], [5.582, 4.518, 21.863], [0.308, 2.707, 18.367], [8.207, 4.649, 19.467], [4.477, 6.271, 22.146], [0.333, 4.518, 21.865], [5.921, 6.276, 23.668], [7.993, 7.664, 15.576], [6.202, 9.783, 15.857], [3.065, 8.023, 21.664], [5.58, 1.025, 21.864], [4.464, 2.772, 22.155], [9.496, 2.85, 19.997], [10.062, 8.848, 18.337], [7.329, 10.234, 13.688], [5.922, 9.769, 23.67], [0.959, 2.48, 16.433], [5.592, 8.023, 21.852], [8.202, 8.089, 18.584], [7.059, 1.024, 23.247], [4.629, 1.1, 17.946], [4.476, 9.773, 22.148], [6.048, 1.103, 15.01], [3.102, 2.774, 23.636], [5.371, 9.569, 17.697], [8.303, 4.512, 21.659], [3.449, 4.633, 19.415], [0.669, 6.274, 23.672], [6.808, 10.477, 18.872], [3.11, 9.774, 23.62], [9.363, 1.377, 17.758], [0.333, 1.025, 21.864], [3.052, 1.035, 21.669], [8.618, 5.819, 16.317], [9.655, 4.544, 17.842], [1.808, 4.518, 23.254], [8.353, 2.773, 23.627], [7.044, 2.857, 19.224], [0.343, 8.022, 21.855], [1.132, 7.972, 19.211], [8.316, 8.023, 21.654], [3.304, 0.939, 19.506], [0.632, 6.004, 18.551], [9.561, 10.004, 19.944], [0.669, 9.768, 23.671], [4.12, 9.756, 20.148], [3.751, 5.368, 15.369], [5.122, 8.203, 13.884], [7.046, 8.404, 14.353], [3.642, 7.149, 15.058], [5.034, 7.306, 16.367], [2.669, 6.215, 18.247], [6.396, 2.438, 16.407], [4.568, 8.649, 11.278], [6.986, 7.796, 9.764], [2.158, 8.037, 15.415], [10.114, 7.026, 17.177], [9.732, 9.388, 14.182], [7.062, 7.797, 19.905], [5.548, 5.53, 16.456], [0.017, 0.954, 16.006], [2.233, 3.946, 15.485], [9.877, 4.981, 14.989], [3.318, 10.12, 13.118], [4.064, 1.047, 15.175], [5.649, 2.641, 18.038], [6.996, 6.087, 20.165], [1.342, 4.513, 13.244]]}, "run_times": ["melt and quench of 2 cells with the learned potential PET-MAD, 64 runs (165 atoms): 2,270 to 5,485 s each on 4 vCPUs (AMD EPYC, Intel Xeon).", "r²SCAN relaxation, 128 runs (165 atoms): 124 to 843 s each on 16 vCPUs (AMD EPYC, Intel Xeon).", "HSE06 single point, 4 runs (165 atoms): 485 to 1,230 s each on 16 vCPUs (AMD EPYC, Intel Xeon)."]}